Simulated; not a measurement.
{"property": "adsorption energy", "adsorbate": "C6H6", "adsorbate_name": "benzene", "adsorbate_formula": "C6H6", "surface": "bare anatase TiO₂(101)", "series": ["Adsorption of substituted benzenes on bare anatase TiO₂(101), changing the substituent", "Adsorption of aromatic rings on bare anatase TiO₂(101), changing the ring", "Adsorption of C6H6 on bare oxides, changing the oxide"], "definition": "The energy of the slab with one adsorbate, less those of the relaxed clean slab and the free adsorbate, so that a negative one means binding. It has no zero-point, thermal or spin–orbit term.", "method": "Plane-wave PAW DFT, with a dipole correction and Gaussian smearing of 0.01 eV, extrapolated to none. r²SCAN+rVV10 relaxed the slabs at a cutoff of 570 eV with the Γ point. rev-vdW-DF2, RPBE-D3, HSE06-D3 and ωB97M-V are self-consistent single points on those structures, at 510 eV (570 for ωB97M-V). D3 is the dftd3 library's, with zero damping for RPBE and Becke–Johnson damping for HSE06. The free adsorbate is in a box, at Γ, relaxed from a conformer that the learned potential OrbMol chose. The DFT code's cutoffs are the middle of a smooth edge, and its single points have its search for lower electronic states. The slab's runs have no spin, and that with the adsorbate was tested for a magnetic state.", "slab": "The slab was cut from the bulk crystal, with 4 corrugated layers, of which the lowest is held. Its back is bare and relaxed. Its cell has 96 O and 48 Ti, and one adsorbate on one side, which is 0.86 per nm².", "search": "The learned potential PET-MAD with D3 and another learned potential proposed poses from 240 starts and 62 further moves. DFT took a few steps in 10 trials, and went on to relax 4. The search was for the whole molecule, and didn't look for its reactions, whose products may lie much lower. Starts were put in contact, so a barrier may lie between the gas and a structure here.", "known_errors": "Against 25 measured energies of small molecules on bare MgO, TiO₂ and ZnO, r²SCAN+rVV10 passed our check. It missed them by 0.12 eV on average (20% of their mean), always binding too strongly, and changes between like cases by 0.08 eV (23%). The other methods' errors in the energies were 9% in rev-vdW-DF2, 17% in RPBE-D3, 24% in HSE06-D3 and 19% in ωB97M-V. In 76 adsorptions of molecules on silicon and, less often, its oxide and nitride, mostly weak ones, the mean differences from our values corrected to CCSD(T) were 8% (0.05 eV) for r²SCAN+rVV10, 10% for rev-vdW-DF2, 12% for ωB97M-V, 15% for RPBE-D3 and 17% for HSE06-D3. In 70 random cases, two searches that were at least as thorough as this one differed by over 0.05 eV in five (by up to 1.2 eV, or about 50%), and in a sixth only one of them found a minimum with the molecule whole. So a lower structure is missed in a few per cent or more. In 25 cases, 1.3 to 2 times the area moved the energy by 0.02 eV on average (1%), and 0.19 at most. In 27 cases on nine crystalline faces, a slab half as thick again moved it by 0.01 eV on average (1%) and 0.08 at most, but on rutile TiO₂(110) the thickness moved it by up to 0.3 eV (12%).", "adsorption_energy_eV": {"r²SCAN+rVV10": -0.61, "rev-vdW-DF2": -0.49, "RPBE-D3": -0.61, "HSE06-D3": -0.74, "ωB97M-V": -0.65}, "agreement": "The 5 functionals agree on the sign. They span 0.25 eV, or 41% of r²SCAN+rVV10's value.", "log10_of_the_desorption_rate_per_s": {"about": "Only an estimate, which takes the binding energy for the barrier. Its prefactor of 1e16 per second is assumed, and could be off by two or three powers of ten. Each 0.1 eV of error in the energy is about another, and r²SCAN+rVV10 mostly binds too strongly, so the true rate is probably higher, and may lie outside the range. A reaction may come first.", "150 °C": {"r²SCAN+rVV10": 9, "range_over_the_functionals": [7, 10]}, "300 °C": {"r²SCAN+rVV10": 11, "range_over_the_functionals": [9, 12]}}, "in_r²SCAN+rVV10": {"geometry": {"about": "A bond here is a distance within 0.4 Å of the sum of two covalent radii, or 0.3 Å with H, and a partial one within about 0.7 Å.", "binding": "Its C is near enough to the surface's Ti for a long or partial bond.", "bonds_to_the_surface": {"adsorbate C (which had bonds to 2 C and 1 H) to surface Ti (which had bonds to 5 O)": {"ang": [3.03], "bond_index_ICOBI": [0.05]}}, "height_of_its_lowest_C_over_the_outermost_O_ang": 1.91, "angles_free_and_adsorbed_deg": {"at its bonded C": [[120.0, 120.0, 120.0], [119.6, 120.1, 120.2]]}, "largest_move_in_the_slab_but_for_H_ang": {"Ti": 0.07}, "shortest_distance_to_its_periodic_images_ang": 6.29}, "parts_of_the_energy_eV": {"straining_the_slab": 0.06, "straining_the_adsorbate": 0.01, "between_its_periodic_images_without_the_slab": 0.0, "joining_the_two_in_those_shapes": -0.68}, "rVV10's_term_within_the_whole_eV": -0.33, "bader_charges_e": {"net_on_the_adsorbate's_atoms": 0.05, "at_its_closest_bonds_before_and_after": {"adsorbate C (which had bonds to 2 C and 1 H)": [-0.01, -0.09], "surface Ti (which had bonds to 5 O)": [2.29, 2.3]}}, "dipole_of_the_free_adsorbate_debye": 0.0, "shift_of_the_vacuum_level_on_adsorption_eV": -0.3, "structure": {"about": "In Å, from the slab's nearest atom, with z along the outward normal.", "cell_ang": [[11.325, 0.0, 0.0], [0.0, 10.247, 0.0], [0.0, 0.0, 34.0]], "adsorbate": ["C 3.11 4.00 2.91", "C 1.91 4.62 3.23", "C 0.70 4.02 2.92", "C 0.69 2.79 2.26", "C 1.89 2.17 1.92", "C 3.10 2.77 2.26", "H 4.06 4.47 3.16", "H 1.92 5.58 3.73", "H -0.23 4.51 3.17", "H -0.25 2.31 2.02", "H 1.88 1.20 1.44", "H 4.03 2.27 2.01"], "nearest_atoms_of_the_slab": ["O 0.00 0.00 0.00", "O 3.77 0.00 0.00", "O -0.02 3.01 -0.69", "O 3.79 3.01 -0.70", "O 1.89 1.56 -1.40", "Ti 1.89 3.51 -0.79", "O 1.89 5.13 0.04", "Ti 0.00 1.17 -1.43", "Ti 3.77 1.17 -1.43", "Ti 5.67 3.51 -0.88", "Ti -1.90 3.51 -0.88", "O 5.65 5.10 0.01", "O -1.88 5.10 0.01", "O 5.67 1.55 -1.42", "O -1.89 1.55 -1.42"]}}, "orbital_levels_from_the_vacuum_eV": {"about": "A thin slab's edges differ from a thick crystal's, and may be those of either face. An empty level within 1.2 eV of the vacuum is left out.", "r²SCAN+rVV10": {"clean_slab_over_the_whole_zone": {"highest_filled": -7.73, "lowest_empty": -4.96}, "free_adsorbate": {"highest_filled": -6.51}, "clean_slab_on_the_mesh": {"highest_filled": -7.85, "lowest_empty": -4.96}, "with_the_adsorbate_on_the_mesh": {"highest_filled": -6.7, "lowest_empty": -4.67, "shares_of_those_on_the_adsorbate": [0.96, 0.0]}}, "HSE06": {"clean_slab_over_the_whole_zone": {"highest_filled": -8.46, "lowest_empty": -4.55}, "free_adsorbate": {"highest_filled": -6.95}, "clean_slab_on_the_mesh": {"highest_filled": -8.58, "lowest_empty": -4.55}, "with_the_adsorbate_on_the_mesh": {"highest_filled": -7.11, "lowest_empty": -4.27, "shares_of_those_on_the_adsorbate": [0.96, 0.0]}}}, "runs_below": "They are those on the slab with its adsorbate, and any that ran out of memory. The references' had like inputs, and are left out with their warnings. The first steps were stopped after six on purpose, which the DFT code can call a failure.", "run_times": ["relaxations with a learned potential, and not DFT (156 atoms): 19 s on one shared H100.", "search for poses with the learned potential PET-MAD-S 1.6.0 and D3 (156 atoms): 2,128 s on 16 vCPUs (Intel Xeon).", "r²SCAN+rVV10 first steps from several poses in the DFT code, 3 runs (156 atoms): 213 to 802 s each on 8 vCPUs (AMD EPYC).", "r²SCAN+rVV10 relaxation, 4 runs (156 atoms): 266 to 360 s each on 8 vCPUs (AMD EPYC, Intel Xeon).", "r²SCAN+rVV10 single point, 2 runs (156 atoms): 579 to 838 s each on 8 vCPUs (AMD EPYC, Intel Xeon).", "rev-vdW-DF2 and RPBE single points (156 atoms): 59 s on 8 vCPUs (AMD EPYC).", "HSE06 single point (156 atoms): 1,017 s on 8 vCPUs (Intel Xeon).", "run in the DFT code that needed more memory: 1,013 s on 8 vCPUs (AMD EPYC).", "ωB97M-V single point (156 atoms): 1,006 s on 16 vCPUs (AMD EPYC)."]}